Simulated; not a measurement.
{"what": "the Si 2p, O 1s and C 1s XPS lines at a defect", "defect": "a dangling bond on Si, backed by three C", "passivant": "H", "place": "0.4 Å into the 4H-SiC from interface 2, 4H-SiC(1-100) under SiO₂", "stack": "SiO₂ on 4H-SiC(1-100)", "model": "The clean cell has 265 atoms and is 12.3 × 10.1 Å in the plane. It repeats 13 Å of 4H-SiC and 12 Å of amorphous SiO₂, with no vacuum. In the plane the 4H-SiC has r²SCAN's lattice constant (a = 3.078 Å). The film is one small, fully bonded network of about 2.2 g/cm³, which stands in for the glass. Interface 1 has seven Si–O, four C–Si and three C–O bonds to the film. Interface 2 has seven Si–O, five C–Si and two C–O bonds to the film. The cell is one of 48 networks that were annealed by switching bonds under a model of springs, with four H atoms on chosen sorts of site. The learned potential PET-MAD relaxed the lowest, and r²SCAN chose among eight for a low energy, a clean gap, a small field in the channel and a usual density. The cell was aged until 47 anneals and pushes with PET-MAD proposed nothing that r²SCAN put 0.01 eV lower. r²SCAN then relaxed its atoms and its period. A real interface has many local structures, and this is only one.", "method": "XPS binding energies by ΔSCF in VASP 6.6.1, with plane waves to 420 eV and PAW potentials, in the screened hybrid HSE06, the meta-GGA r²SCAN and the GGA PBEsol, each self-consistent. A binding energy is the total energy with one core electron taken from one atom, less the ground state's, with the atoms held. The valence electrons relax about the hole. The hole is spherical and has no spin, and the other core electrons are frozen, so there are no multiplets, spin–orbit splittings, satellites or widths. The structures were relaxed beforehand in our DFT code's HSE06. The runs have the one k-point (¼, ¼, ¼). The electron leaves the cell, and the hole's periodic images are removed by this study's own solution of Komsa and Pasquarello's model, with the layers' calculated optical permittivities. That leaves a lone hole at its nearest interface, with the thick layer on each side going on for ever, and with any layer of under 8.5 Å between them as it is. No layer has free carriers. The defect has the lowest form that a search found near its site, from starts that were built by rule or proposed by learned potentials. It's named as it was built, and its bonds show what it became. Only a few of the added and near atoms have a hole. Most near ones were picked for a bond to an added atom or for the largest change of their potential in our DFT code, so they aren't typical. Each charge has the spin that a search for lower electronic states found in our DFT code, and keeps it with the hole. Of the charges that stayed at the defect, those given are up to three that HSE06 has lowest as the Fermi level crosses the gap of 4H-SiC, with the one at its top, and the neutral one of a bare O vacancy. None under −4 was tried, and those over +4 only for some impurities and added protons. The defect's own images are removed by that model too, with static permittivities, and its cell is lined up with the clean stack at the far atoms. The PAW files are C, H, O and Si_GW. VASP's warning from BRMIX comes once, as a charged cell's run starts from neutral atoms' densities, and is harmless there. Where mixing didn't settle, a run went on by direct minimisation, and any error from FEXCP is that first try's.", "known_errors": "Against measurements, this study's HSE06 values (r²SCAN's at metals) were off on average by 0.32 eV (28.4%) in 55 shifts of atoms at interfaces or defects (with the right sign in 50 of the 51 of 0.3 eV or more), 0.33 eV (12.1%) in 16 shifts between layers (with the right sign in 16 of the 16 of 0.3 eV or more) and 0.42 eV (42% of a typical shift of 1 eV) in 38 lines counted from another element's or from a metal's Fermi level. Our marks are 25% with nine right signs in ten for each of the first two groups, and 0.5 eV for the third. By those, the first misses. Without GeO₂'s values, whose miss led us to change Ge's PAW file, the first group was 0.29 eV (26.6%) off, and the first misses. 49 more measured values have no calculated one. A measured peak's assignment to a bonding is itself often inferred, and some were measured on another shell, as Ga's and Ge's 3d. Of the shifts in the first two groups, Si's 36 were 0.20 eV (10.8%) off; O's 12 were 0.50 eV (32.1%) off. As a test of the frozen core, HSE06's shifts between gas molecules were set against all-electron ΔSCF in PySCF: Si 2p was, on average over 5 shifts, 0.26 eV (12%) too large; O 1s was, on average over 15 shifts, 0.02 eV (1%) off; C 1s was, on average over 6 shifts, 0.09 eV (2%) off, mostly too large. In r²SCAN, a cell of twice the area moved six shifts in three clean stacks by up to 0.04 eV (4% of a shift of 1 eV), and a 4 × 4 mesh of k-points by up to 0.01. A shift between two layers includes this model's interface dipole. Its error can only be judged from the band offsets, which have the functional's own error too. Over this study's defects the size checks average 0.02, 0.03 and 0.07 eV at charges 0, ±1 and ±2 (about 9, 3 and 6% of the initial-state changes), though far-reaching forms have none. At ±3 and ±4, where few have one, the correction for the defect's images averages 0.4 eV (25%). No higher charge has one, so those are the least sure. ", "notes": ["With the defect in charge +1, the defect has rebonded, and left the site at which it was built.", "An unpaired electron splits the lines of the atoms that it lies on, and the values are of the mean.", "No value is given where the hole pulls an empty level under the filled ones, and draws electrons into it, which sudden photoemission need not do. That is so in PBEsol for Si7 in charge +1, and in r²SCAN and PBEsol for O252 in charge +1 and C8 in charge +1.", "No value is given where it wasn't run, as r²SCAN's hole had drawn electrons into an empty level. That is so in HSE06 for C8 in charge +1."], "conventions": "A shift is positive where the binding energy is higher, and counts from a layer's mean line in the clean stack: Si 2p and C 1s from that of the 4H-SiC and O 1s from that of the amorphous SiO₂. A mean line is that of the layer's regular inner atoms, with their mean initial state and the mean screening of up to three of them. A shift's initial-state part is that of the core's Kohn–Sham level in the ground state, and its final-state part is the rest, which comes from how the hole is screened. Each binding energy is calculated as a difference from the same line in a gas, and put on an absolute scale by the measured Si 2p at 107.3 eV in SiH₄ (as given in Ozaki, arXiv:1607.05544, 2016), O 1s at 539.9 eV in H₂O (as given in Huang, J. Chem. Theory Comput., 20, 7990, 2024) and C 1s at 290.91 eV in CH₄ (as given in Huang, J. Chem. Theory Comput., 20, 7990, 2024). A shift uses no measured value. The valence edge of 4H-SiC is its bulk's, at the layer's middle in the clean stack, in each functional's own bands, and a crystal's includes spin–orbit coupling. Its distance from this cell's last filled level is our DFT code's, with r²SCAN's for PBEsol. A measurement from the Fermi level is higher by that level's height over the edge. An IAO charge is an atom's charge in our DFT code's intrinsic atomic orbitals, in HSE06, without the hole. Atoms keep their numbers in the clean stack. A depth counts from the plane that divides two layers, which an interface's own atoms can lie on either side of. Both interfaces are 4H-SiC(1-100) under SiO₂. Added atoms follow the last. A change is an atom's binding energy with the defect, less its own in the clean stack. Places in Å count from the defect's centre, with z across the layers.", "mean_lines_of_the_clean_stack": [{"line": "Si 2p", "layer": "4H-SiC", "inner_atoms": 40, "of_which_a_hole_counts_in_the_mean": 1, "shift_eV": "the zero", "Si 2p binding energy from the valence edge of 4H-SiC, eV": {"HSE06": 99.23, "r²SCAN": 99.6, "PBEsol": 99.8}, "standard_deviation_of_their_initial_state_shifts_in_PBEsol_eV": 0.05, "slope_of_the_layer's_initial_state_shifts_along_z_in_PBEsol_eV_per_nm": 0.02, "part of the line that is screening by the other layers, in the continuum model, eV": 0.04}, {"line": "C 1s", "layer": "4H-SiC", "inner_atoms": 40, "of_which_a_hole_counts_in_the_mean": 1, "shift_eV": "the zero", "C 1s binding energy from the valence edge of 4H-SiC, eV": {"HSE06": 281.51, "r²SCAN": 281.82, "PBEsol": 282.28}, "standard_deviation_of_their_initial_state_shifts_in_PBEsol_eV": 0.06, "slope_of_the_layer's_initial_state_shifts_along_z_in_PBEsol_eV_per_nm": 0.02, "part of the line that is screening by the other layers, in the continuum model, eV": 0.04}, {"line": "Si 2p", "layer": "amorphous SiO₂", "inner_atoms": 17, "of_which_a_hole_counts_in_the_mean": 3, "shift_eV": {"HSE06": 2.61, "r²SCAN": 2.68, "PBEsol": 2.49}, "Si 2p binding energy from the valence edge of 4H-SiC, eV": {"HSE06": 101.84, "r²SCAN": 102.28, "PBEsol": 102.3}, "standard_deviation_of_their_initial_state_shifts_in_PBEsol_eV": 0.27, "slope_of_the_layer's_initial_state_shifts_along_z_in_PBEsol_eV_per_nm": 0.3, "part of the line that is screening by the other layers, in the continuum model, eV": -0.21}, {"line": "O 1s", "layer": "amorphous SiO₂", "inner_atoms": 36, "of_which_a_hole_counts_in_the_mean": 3, "shift_eV": "the zero", "O 1s binding energy from the valence edge of 4H-SiC, eV": {"HSE06": 530.67, "r²SCAN": 531.18, "PBEsol": 531.44}, "standard_deviation_of_their_initial_state_shifts_in_PBEsol_eV": 0.18, "slope_of_the_layer's_initial_state_shifts_along_z_in_PBEsol_eV_per_nm": 0.3, "part of the line that is screening by the other layers, in the continuum model, eV": -0.16}], "the_same_atoms_in_the_clean_stack": [{"atom": "Si7", "place": "0.4 Å into the 4H-SiC from interface 2", "bonds_angstrom": {"H164": 1.472, "C10": 1.858, "C22": 1.875, "C8": 1.892}, "iao_charge": 0.9, "Si 2p shift, eV": {"HSE06": -0.3, "r²SCAN": -0.29, "PBEsol": -0.27}, "parts_of_PBEsol's_shift_eV": {"initial_state": -0.54, "final_state": 0.27}}, {"atom": "O252", "place": "1.0 Å into the amorphous SiO₂ from interface 2", "bonds_angstrom": {"C8": 1.437, "Si168": 1.623}, "bond_angles_degrees": [124], "iao_charge": -0.66, "O 1s shift, eV": {"HSE06": -0.48, "r²SCAN": -0.5, "PBEsol": -0.46}, "parts_of_PBEsol's_shift_eV": {"initial_state": 0.35, "final_state": -0.81}}, {"atom": "C8", "place": "0.4 Å into the 4H-SiC from interface 2", "bonds_angstrom": {"O252": 1.437, "Si23": 1.883, "Si11": 1.886, "Si7": 1.892}, "iao_charge": -0.58, "C 1s shift, eV": {"HSE06": 1.5, "r²SCAN": 1.51, "PBEsol": 1.46}, "parts_of_PBEsol's_shift_eV": {"initial_state": 1.11, "final_state": 0.35}}], "with_the_defect": [{"charge": "+1", "net_spin_moment_mu_B": 1, "hirshfeld_spins_in_dft's_HSE06": {"C8": 0.59}, "Fermi levels at which our DFT code's HSE06 has it lowest of the charges that stayed at the defect, in eV over the valence edge of 4H-SiC where that layer comes nearest, in a gap of 3.13 eV": [0.0, 0.18], "place": "0.5 Å into the amorphous SiO₂ from interface 2", "new_bonds_angstrom": {"Si7–O252": 1.78}, "broken_bonds_angstrom": {"Si7–C8": 2.56}, "atoms_with_a_hole": [{"atom": "Si7", "which": "0.7 Å from the defect's centre", "place": "0.1 Å into the 4H-SiC from interface 2", "bonds_angstrom": {"H164": 1.465, "O252": 1.781, "C10": 1.846, "C22": 1.852}, "iao_charge": 1.08, "Si 2p shift, eV": {"HSE06": 1.69, "r²SCAN": 1.66}, "change_eV": {"HSE06": 1.99, "r²SCAN": 1.94}}, {"atom": "O252", "which": "2.0 Å from the defect's centre", "place": "0.7 Å into the amorphous SiO₂ from interface 2", "bonds_angstrom": {"C8": 1.427, "Si168": 1.76, "Si7": 1.781}, "bond_angles_degrees": [106, 114, 126], "iao_charge": -0.54, "O 1s shift, eV": {"HSE06": 2.86}, "change_eV": {"HSE06": 3.34}}, {"atom": "C8", "which": "3.1 Å from the defect's centre", "place": "0.4 Å into the 4H-SiC from interface 2", "bonds_angstrom": {"O252": 1.427, "Si23": 1.858, "Si11": 1.863}, "bond_angles_degrees": [117, 118, 124], "iao_charge": -0.4}], "near_atoms_angstrom": {"Si7": [-0.02, 0.41, 0.61], "H164": [0.02, -0.41, -0.61], "O252": [-0.11, 2.01, -0.16], "C10": [1.52, 0.21, 1.61], "C22": [-1.58, 0.18, 1.59], "O224": [-1.57, -2.32, 0.25], "Si9": [1.56, -1.72, 1.67], "Si21": [-1.58, -1.69, 1.75], "O241": [-1.41, 1.13, -2.28], "O265": [1.59, -2.48, 0.19], "C8": [-0.01, 2.95, 0.91], "Si168": [-1.21, 2.48, -1.44], "O240": [3.16, 0.3, -0.69], "Si1": [3.06, 0.94, 0.81], "Si4": [-3.14, 0.79, 0.7], "C32": [0.0, -2.27, 2.58], "O213": [-3.33, 0.32, -0.87], "Si38": [-1.55, 0.87, 3.4], "Si33": [1.52, 0.86, 3.43]}, "PBEsol's initial-state changes of the near atoms' lines, with no hole, eV": {"Si7 2p": 1.71, "O252 1s": 3.27, "C10 1s": 0.87, "C22 1s": 0.74, "O224 1s": 0.5, "Si9 2p": 0.61, "Si21 2p": 0.56, "O241 1s": 1.02, "O265 1s": 0.51, "C8 1s": 1.46, "Si168 2p": 1.43, "O240 1s": 0.46, "Si1 2p": 0.47, "Si4 2p": 0.55, "C32 1s": 0.49, "O213 1s": 0.61, "Si38 2p": 0.5, "Si33 2p": 0.51}}], "median minutes for one hole on 32 CPUs, with each functional starting from the last one's orbitals": {"PBEsol": 2.8, "r²SCAN": 3.2, "HSE06": 17.1}, "run_times": ["single points of the ground state in VASP, in PBEsol, then r²SCAN, then HSE06, 2 runs (265 atoms): 2,223 to 3,513 s each on 32 vCPUs (AMD EPYC).", "single points with a core hole in VASP, in PBEsol, then r²SCAN, then HSE06, 13 runs (265 atoms): 1,045 to 4,862 s each on 32 vCPUs (AMD EPYC, Intel Xeon).", "single points with a core hole in VASP, in PBEsol, then r²SCAN (265 atoms): 693 s on 32 vCPUs (AMD EPYC)."]}